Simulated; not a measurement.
{"material": "amorphous Al₇₄Zr₁₄Hf₁₂ oxynitride with 50% N", "family": "amorphous high-κ oxides", "design": {"base": "Al", "second": "Zr", "second_percent": 14, "third": "Hf", "third_percent": 12, "fourth": null, "fourth_percent": 0, "nitrogen": 50}, "nominal_atomic_percent": {"Al": 32.12, "Hf": 5.21, "N": 28.3, "O": 28.3, "Zr": 6.08}, "method": "One cell of this glass, which learned potentials quenched from the melt and DFT then relaxed. One cell's values scatter about the glass's. Springs kept the hot anions from pairing. So fast a quench leaves more disorder than a real glass has, and the composition may really crystallise or unmix. VASP then calculated the cells in r²SCAN+rVV10 at one k-point, without spin. A cell counts as relaxed if no force is over 0.15 eV/Å. A learned potential proposes how the ions follow a strain or a field, and directions in which it slides are pinned. That can leave one cell's modulus a fifth too high. The moduli are Voigt's averages, an upper bound. Neighbours are counted within 1.32 times the cation's usual distance to its three nearest anions, and their means are over the cations. The mean bond length averages each kind of bond's median. The formation energy is from the elements' crystals and molecules, whose runs had their own cutoff and k-meshes, with no correction. The electrons' responses are plain r²SCAN's. The spectrum is of independent electrons on a finer mesh, with the empty bands raised by HSE06's shift. Tauc's line is fitted where α is 30,000 to 200,000 per cm, and no gap is given where it ends well below the cells' lowest transitions. The index is at 633 nm, from ε∞ in a finite field, with that spectrum's dispersion.", "check_against_measurements": {"summary": "Against measurements on dense films and bulk glasses of oxides and oxynitrides, this method's mean error, and its root-mean-square error in a change, were: density 1% low and 5% (45 cases); Young's modulus 18% low and 21% (29 cases); index 1% high and 3% (34 cases); dielectric constant κ 3% low and 37% (76 cases); Tauc gap 13% low and 23% (31 cases, and 1 with no value). Over amorphous materials of all sorts, they were 1% high and 2% for 50 bond lengths, and 1% high and 13% for 53 coordination numbers. No formation energy or thermal conductivity was compared.", "properties": {"density": {"bar": "met", "least_change_taken_as_resolved": "12%"}, "Young's modulus": {"bar": "missed, with an error in a change of 21% (23% among films), against a bar of 11% and 64% for predicting no change", "least_change_taken_as_resolved": "26%"}, "refractive index": {"bar": "missed, with an error in a change of 4.1% among films, against a bar of 3.5% and 19% for predicting no change", "least_change_taken_as_resolved": "7%"}, "dielectric constant κ": {"bar": "missed, with an error in a change of 37% (45% among films), against a bar of 15% and 90% for predicting no change", "least_change_taken_as_resolved": "57%"}, "Tauc gap": {"bar": "missed, with an error in a change of 23%, against a bar of 9% and 39% for predicting no change", "least_change_taken_as_resolved": "26%"}, "mean bond length": {"bar": "missed, with an error in a change of 2.7% among films, against a bar of 2% and 22% for predicting no change", "least_change_taken_as_resolved": "4%"}, "mean coordination number": {"bar": "missed, with an error in a change of 13% (15% among films), against a bar of 10% and 69% for predicting no change", "least_change_taken_as_resolved": "17%"}}}, "atoms_in_the_cell": {"Al": 32, "Hf": 5, "N": 28, "O": 28, "Zr": 6}, "density_g_per_cm3": 4.429, "youngs_modulus_gpa": 176.669, "mean_coordination": 4.605, "mean_bond_length_angstrom": 1.948, "formation_energy_ev_per_atom": -2.324, "static_dielectric_constant": 11.872, "refractive_index": 2.063, "tauc_gap_ev": 3.971, "bulk_modulus_gpa": 128.851, "shear_modulus_gpa": 69.474, "electronic_dielectric_constant": 4.089, "hse06_gap_between_levels_at_gamma_ev": 4.075, "failures": [], "structure_from_the_learned_potential": {"cubic_cell_side_angstrom": 10.574, "positions_angstrom": {"Al": [[7.41, 7.113, 5.288], [9.855, 1.436, 8.736], [7.563, 2.532, 9.405], [2.707, 8.573, 4.133], [9.978, 9.346, 9.783], [3.052, 5.323, 7.61], [5.495, 7.289, 8.117], [4.974, 2.239, 0.318], [6.977, 10.489, 0.861], [9.785, 6.818, 0.493], [7.173, 7.987, 10.184], [0.934, 3.012, 6.607], [9.952, 4.267, 4.06], [1.182, 1.797, 3.881], [0.36, 0.093, 6.624], [8.378, 2.13, 6.137], [6.668, 5.298, 10.282], [5.077, 9.227, 5.962], [6.342, 8.135, 3.217], [4.751, 4.684, 2.288], [3.223, 4.355, 10.566], [2.849, 2.173, 1.891], [6.178, 4.508, 7.417], [2.717, 8.567, 8.027], [8.603, 2.478, 2.778], [2.966, 0.61, 6.204], [3.404, 3.529, 4.857], [5.434, 1.511, 6.421], [7.644, 5.766, 2.144], [0.982, 6.323, 9.16], [4.695, 6.243, 5.258], [9.446, 10.12, 1.583]], "Hf": [[4.519, 10.354, 9.403], [6.797, 3.974, 4.638], [8.998, 5.091, 7.155], [1.317, 6.364, 5.692], [0.431, 3.637, 9.971]], "N": [[3.648, 0.865, 0.441], [8.029, 6.449, 0.439], [4.531, 8.765, 7.666], [5.548, 6.695, 9.836], [7.256, 5.482, 6.061], [7.885, 7.062, 3.475], [5.714, 7.793, 4.979], [4.847, 4.662, 4.181], [0.611, 5.608, 0.447], [6.416, 1.329, 10.277], [9.706, 3.598, 5.932], [8.399, 9.369, 0.217], [8.34, 4.31, 3.086], [9.237, 0.444, 5.825], [7.606, 2.045, 4.288], [1.965, 6.924, 7.669], [9.972, 10.244, 8.252], [3.432, 5.583, 1.328], [2.244, 4.379, 6.163], [7.334, 4.315, 8.857], [0.703, 2.454, 8.325], [6.418, 10.533, 6.036], [2.989, 8.921, 9.91], [2.71, 8.339, 2.273], [0.468, 5.729, 3.803], [6.488, 2.971, 6.457], [1.347, 1.416, 5.659], [4.791, 5.747, 7.149]], "O": [[4.67, 3.656, 9.9], [2.323, 4.879, 9.164], [3.604, 9.814, 5.071], [9.537, 9.742, 3.285], [10.416, 7.694, 1.928], [10.349, 5.111, 8.622], [10.452, 7.689, 9.627], [1.933, 9.94, 7.16], [3.114, 6.921, 4.791], [1.049, 8.359, 4.83], [5.789, 9.226, 0.075], [4.218, 0.903, 7.632], [9.893, 6.54, 6.142], [8.235, 1.662, 7.957], [4.49, 2.919, 1.914], [6.627, 9.787, 2.649], [8.376, 0.989, 1.846], [5.513, 7.146, 2.127], [10.322, 2.637, 3.284], [8.399, 8.573, 5.583], [7.239, 8.08, 8.285], [0.285, 10.258, 0.506], [9.292, 2.474, 10.159], [4.05, 1.955, 5.388], [6.306, 4.739, 1.409], [1.849, 0.81, 2.58], [2.017, 3.134, 0.607], [2.395, 3.077, 3.476]], "Zr": [[2.252, 9.965, 1.031], [8.106, 9.813, 7.204], [4.258, 7.483, 0.67], [1.563, 6.322, 2.128], [7.831, 0.055, 4.261], [9.826, 7.802, 3.903]]}}, "structure_relaxed_by_dft": {"cubic_cell_side_angstrom": 10.563, "positions_angstrom": {"Al": [[7.411, 7.115, 5.302], [9.849, 1.431, 8.735], [7.549, 2.529, 9.39], [2.712, 8.574, 4.123], [9.956, 9.334, 9.766], [3.044, 5.307, 7.601], [5.478, 7.28, 8.114], [4.963, 2.223, 0.308], [6.961, 10.473, 0.865], [9.785, 6.817, 0.497], [7.157, 7.971, 10.174], [0.934, 3.016, 6.597], [9.953, 4.251, 4.057], [1.181, 1.782, 3.876], [0.351, 0.082, 6.604], [8.378, 2.128, 6.132], [6.67, 5.29, 10.269], [5.074, 9.227, 5.964], [6.333, 8.111, 3.22], [4.757, 4.679, 2.276], [3.203, 4.329, 10.549], [2.843, 2.153, 1.881], [6.173, 4.512, 7.405], [2.703, 8.561, 8.02], [8.592, 2.472, 2.769], [2.964, 0.616, 6.199], [3.401, 3.532, 4.841], [5.436, 1.527, 6.412], [7.645, 5.756, 2.141], [0.991, 6.32, 9.159], [4.692, 6.245, 5.262], [9.427, 10.122, 1.573]], "Hf": [[4.512, 10.339, 9.39], [6.805, 3.986, 4.631], [8.992, 5.084, 7.152], [1.324, 6.375, 5.688], [0.411, 3.644, 9.968]], "N": [[3.636, 0.858, 0.447], [8.031, 6.44, 0.441], [4.521, 8.76, 7.667], [5.568, 6.697, 9.83], [7.241, 5.487, 6.066], [7.877, 7.039, 3.486], [5.712, 7.795, 4.984], [4.846, 4.668, 4.178], [0.625, 5.609, 0.443], [6.403, 1.31, 10.252], [9.706, 3.597, 5.921], [8.383, 9.35, 0.217], [8.343, 4.3, 3.079], [9.228, 0.445, 5.815], [7.609, 2.043, 4.288], [1.966, 6.909, 7.662], [9.961, 10.234, 8.234], [3.43, 5.573, 1.316], [2.248, 4.377, 6.151], [7.34, 4.314, 8.836], [0.689, 2.476, 8.319], [6.412, 10.537, 6.04], [2.987, 8.895, 9.907], [2.725, 8.326, 2.265], [0.475, 5.718, 3.806], [6.501, 2.978, 6.445], [1.344, 1.415, 5.66], [4.778, 5.745, 7.146]], "O": [[4.653, 3.638, 9.882], [2.307, 4.863, 9.15], [3.605, 9.812, 5.071], [9.519, 9.731, 3.269], [10.416, 7.685, 1.933], [10.329, 5.129, 8.617], [10.452, 7.686, 9.624], [1.931, 9.937, 7.157], [3.115, 6.922, 4.783], [1.056, 8.358, 4.827], [5.782, 9.222, 0.067], [4.227, 0.904, 7.625], [9.877, 6.529, 6.107], [8.228, 1.652, 7.954], [4.48, 2.912, 1.901], [6.61, 9.76, 2.645], [8.345, 0.987, 1.831], [5.522, 7.106, 2.128], [10.305, 2.61, 3.287], [8.392, 8.576, 5.579], [7.228, 8.091, 8.272], [0.27, 10.262, 0.489], [9.271, 2.473, 10.154], [4.043, 1.966, 5.392], [6.314, 4.718, 1.401], [1.853, 0.787, 2.586], [1.993, 3.123, 0.615], [2.388, 3.066, 3.466]], "Zr": [[2.237, 9.952, 1.02], [8.09, 9.812, 7.209], [4.251, 7.47, 0.677], [1.567, 6.307, 2.133], [7.814, 0.061, 4.264], [9.807, 7.801, 3.909]]}}, "run_times": ["melt and quench on the learned potential PET-MAD-S 1.6 (with VASP's single points, to correct its pressure), 6 runs (97 to 99 atoms): 4,768 to 5,236 s each on 4 vCPUs (AMD EPYC).", "r²SCAN+rVV10 relaxation in VASP, 6 runs (97 to 99 atoms): 202 to 486 s each on 16 vCPUs (AMD EPYC, Intel Xeon).", "r²SCAN response to a field in VASP, 4 runs (99 atoms): 1,154 to 1,724 s each on 16 vCPUs (AMD EPYC).", "r²SCAN+rVV10 force constants in VASP, 4 runs (99 atoms): 401 to 643 s each on 16 vCPUs (AMD EPYC, Intel Xeon).", "r²SCAN+rVV10 elastic constants in VASP, 6 runs (97 to 99 atoms): 644 to 1,126 s each on 16 vCPUs (AMD EPYC, Intel Xeon).", "HSE06 levels in VASP, 4 runs (99 atoms): 113 to 175 s each on 16 vCPUs (AMD EPYC, Intel Xeon).", "r²SCAN optical spectrum in VASP, 4 runs (99 atoms): 513 to 657 s each on 16 vCPUs (AMD EPYC)."]}